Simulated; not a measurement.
{"step": "CH3N* → CH3* + N*", "face": "RuAl(110)", "about": "Part of a network of reactions for the thermal atomic layer deposition of RuAl on itself. The slab was cut from the crystal at rev-vdW-DF2's lattice (a = 2.993 Å), and is 6.3 Å thick, with its lowest 50% of atoms held and Al and Ru outermost. In rev-vdW-DF2 its surface energy is 42% above that of the lowest face that was tried, (100), at chemical potentials midway between those of the film's equilibria with its two neighbouring solids. In rev-vdW-DF2's tests of this slab with Cl, CO and an adatom, a finer k-mesh than the energies' moved an energy of adsorption by up to 0.007 eV (0.4%), a wider cell (where the site was the same) by 0.01 eV (0.6%), and more held layers by 0.05 eV (2.7%), where the percentages are of those energies' mean size. The clean slab has no moment in rev-vdW-DF2, but r²SCAN+rVV10 has a magnetic state that is 1 meV an atom lower, which isn't used.", "method": "Plane-wave PAW DFT in our DFT code. rev-vdW-DF2 made the structures and vibrations, from starts that learned potentials proposed, and r²SCAN+rVV10, optB88-vdW and RPBE are single points on those structures. optB88-vdW is close kin to rev-vdW-DF2, so their agreement shows little, and RPBE has no dispersion, so it binds large fragments too weakly. A star marks what is adsorbed. Each fragment is alone in its cell on a clean face, where a film that grows is crowded and rough. Energies are electronic, with no zero-point energy unless they say so. The slab is Al32Ru32, with its lowest 32 atoms held, in a cell of 1.01 nm² by 22.5 Å, with a dipole correction. Its k-mesh is 2×2 shifted for structures and 3×3 for energies, which are extrapolated from a Gaussian smearing of 0.2 eV. Each energy had a search for lower electronic states. rev-vdW-DF2's also tested for a magnet, and the other methods have spin only where it found one. Wavenumbers are with the slab held still, so by the reduced mass the stretch of a bond to one of its atoms is too low, by up to about half where that atom is much the lighter. Reactants and products are each at their lowest found, and apart, from runs that aren't among those timed here. Atoms count as bonded within 1.22 times the sum of their covalent radii plus 0.1 Å, and hollows of different stacking aren't told apart.", "search": "The learned potential PET-MAD began 18 scans and 40 guesses with the bonds half made, and refined the lowest, which it also tried at 24 other places. Another learned potential climbed from 32 copies of the lowest tops. DFT tried 1 of the lowest paths, and a lower one may exist. Moves between sites and conformers are taken to be faster than the step. One calculator jumped between all these structures, which is the likely cause of any warning on its trajectory's energy.", "known_errors": ["Against 15 barriers of small molecules on Ru, Rh, Ir and NiAl, derived from measurements (three are those of functionals that match molecular beams, one of them RPBE), the mean absolute error was 0.41 eV (46% of the mean size) in rev-vdW-DF2, 0.50 (55%) in r²SCAN+rVV10, 0.35 (39%) in optB88-vdW and 0.16 (18%) in RPBE. On average rev-vdW-DF2 put the 7 from the gas 0.56 eV (77%) too low, the 5 splittings on the surface 0.29 eV (31%) too low and the 3 recombinations 0.28 eV (22%) too high. In rev-vdW-DF2, 29 differences between them of over 0.2 eV (0.87 on average) were 58% off, and 86% had the right sign. So rev-vdW-DF2 missed our pass mark (0.2 eV and 25%, with differences under 50% off and 85% right in sign). RPBE met it. Trends between faces are barely tested. No measured case had a halogen, a precursor or a large ligand, or was on Mo or a silicide.", "A random 162 steps were searched again on PET-MAD alone, about three times as hard and from another seed. In rev-vdW-DF2 its top was over 0.1 eV lower (about 14% of a typical barrier) in 24, and that much higher in 11. Only 10 of the lower ones were converged saddles that lead to the products, and those were at most 0.5 eV lower.", "As a test of the program alone, VASP made r²SCAN+rVV10 single points on the same structures for 1099 steps of smaller fragments without spin. Its barriers differed from our DFT code's by a mean 0.004 eV (0.6% of their mean size), and by at most 0.03."], "outcome": "The top is a saddle that was converged on DFT's forces, with a negative curvature along its mode. DFT relaxations from its two sides gave the structures before and after it. Those could stop at 0.05 eV/Å, so either may be a shelf and no true minimum.", "top_above_the_reactants_eV": {"rev-vdW-DF2": 1.5, "r²SCAN+rVV10": 1.58, "optB88-vdW": 1.53, "RPBE": 1.52, "range": "0.08 eV, 5% of their mean size (0.08 eV without RPBE)"}, "reaction_energy_eV": {"rev-vdW-DF2": 0.04, "r²SCAN+rVV10": -0.08, "optB88-vdW": 0.15, "RPBE": 0.12, "range": "0.23 eV, of values near zero (0.23 eV without RPBE)", "signs": "differ"}, "rates": {"about": "By transition-state theory, at kT/h over the highest in free energy of the top and the two sides, with no tunnelling, diffusion or count of equivalent paths. Where two fragments meet, a constant is per site, and is to be multiplied by both coverages. The adsorbate's atoms vibrate harmonically on a rigid slab, with imaginary modes and those under 50 cm⁻¹ raised to that, which understates the entropy of what is loosely bound.", "°C": [200, 300, 400], "forward": {"rev-vdW-DF2_zero_point_change_to_the_top_eV": -0.1, "rev-vdW-DF2_prefactor_over_the_top_at_300_°C_per_s": "6.5e+12", "log10_rate_constant_per_s": {"rev-vdW-DF2": [-2.1, 0.5, 2.4], "r²SCAN+rVV10": [-3.0, -0.2, 1.8], "optB88-vdW": [-2.4, 0.3, 2.2], "RPBE": [-2.4, 0.3, 2.3], "range": [0.9, 0.7, 0.6], "range_without_RPBE": [0.9, 0.7, 0.6]}}, "backward": {"rev-vdW-DF2_zero_point_change_to_the_top_eV": 0.03, "rev-vdW-DF2_prefactor_over_the_top_at_300_°C_per_s": "1.5e+13", "log10_rate_constant_per_s": {"rev-vdW-DF2": [-2.7, 0.1, 2.1], "r²SCAN+rVV10": [-4.9, -1.7, 0.5], "optB88-vdW": [-1.9, 0.8, 2.6], "RPBE": [-2.1, 0.6, 2.5], "range": [3.0, 2.5, 2.1], "range_without_RPBE": [3.0, 2.5, 2.1]}}}, "in_rev-vdW-DF2": {"apart": {"CH3N*": "N to 1 Al and 2 Ru", "CH3*": "C to 1 Al and 2 Ru", "N*": "N to 1 Al and 2 Ru"}, "along_the_path": {"before": {"eV_against_the_top_on_the_structures_mesh": -1.49, "parting_C1–N5_Å": 1.46, "bonded": "N to 1 Al and 2 Ru"}, "top": {"eV_against_the_top_on_the_structures_mesh": 0.0, "parting_C1–N5_Å": 2.01, "bonded": "C to 1 Ru; N to 1 Al and 2 Ru"}, "after": {"eV_against_the_top_on_the_structures_mesh": -1.17, "parting_C1–N5_Å": 3.12, "bonded": "C to 2 Ru; H to 1 Ru; N to 1 Al and 2 Ru"}}, "at_the_top": {"bonds_to_the_slab_Å": {"C1–Ru(s)": [2.35], "N5–Ru(s)": [1.87, 1.94], "N5–Al(s)": [1.94]}, "own_bonds_Å": {"C1–H2": 1.11, "C1–H3": 1.09, "C1–H4": 1.09}, "bader_charge_e": -1.06, "bader_charges_e": {"C1": -0.09, "H2": 0.05, "H3": 0.04, "H4": 0.05, "N5": -1.11}, "work_function_eV": {"clean": 4.91, "with_it": 4.69}, "d_band_centre_of_the_bonded_atoms_when_clean_eV": -0.83, "largest_move_of_a_slab_atom_Å": 0.21, "wavenumbers_cm-1": "509i 107 183 261 319 445 484 667 797 1088 1349 1382 2879 3061 3137", "structure_Å": "C1 0.00 0.00 2.43; H2 0.23 1.08 2.33; H3 -0.98 -0.17 2.87; H4 0.81 -0.54 2.91; N5 -0.25 -1.46 1.07; Ru(s) 0.06 0.19 0.09; Al(s) 1.13 -2.36 0.03; Ru(s) -1.64 -2.18 0.03"}}, "run_times": ["a search for a fragment's poses with the learned potential PET-MAD (69 atoms): 114 s on 16 vCPUs (AMD EPYC).", "a search for a step's saddles with the learned potential PET-MAD (69 atoms): 1,141 s on 16 vCPUs (Intel Xeon).", "rev-vdW-DF2 search for a saddle and its ends in our DFT code, with the learned potential PET-MAD choosing the steps (69 atoms): 363 s on 16 vCPUs (AMD EPYC).", "rev-vdW-DF2 relaxation of a slab in our DFT code (64 atoms): 22 s on 16 vCPUs (AMD EPYC).", "rev-vdW-DF2 single point on a slab in our DFT code, with a search for lower electronic states, 3 runs (64 to 69 atoms): 40 to 566 s each on 16 vCPUs (Intel Xeon).", "r²SCAN+rVV10 single point on a slab in our DFT code, with a search for lower electronic states, 2 runs (64 to 69 atoms): 60 to 102 s each on 16 vCPUs (AMD EPYC, Intel Xeon).", "optB88-vdW single point on a slab in our DFT code, with a search for lower electronic states, 2 runs (64 to 69 atoms): 50 to 61 s each on 16 vCPUs (AMD EPYC, Intel Xeon).", "RPBE single point on a slab in our DFT code, with a search for lower electronic states, 2 runs (64 to 69 atoms): 22 to 113 s each on 16 vCPUs (Intel Xeon).", "searches for saddles and their ends with a learned potential, and not DFT (69 atoms): 18 s on one shared H100.", "rev-vdW-DF2 force constants of an adsorbate by finite differences in our DFT code (69 atoms): 421 s on 16 vCPUs (AMD EPYC)."]}